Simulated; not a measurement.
{"formula": "Y6VO12", "space_group": "R-3", "property": "surface energy and work function", "of": {"face": "(1 0 -1 1)", "terminations": ["O, with V at 0.21 Å beneath it as cut", "O, with Y at 0.45 Å beneath it as cut"]}, "method": {"name": "r²SCAN on a slab", "program": "dft", "known_error": "In our r²SCAN tests on four faces of Fe and Ni, work functions were 0.25 to 1.0 eV too low, and Fe's mean surface energy matched measurement; other magnets' are untested."}, "notes": ["The slab was started in the crystal's magnetic order, and no other was tried at the face.", "The surface stress is rough: in our test on one face of a metal, it went from 0.8 to 1.9 N/m with the mesh and the thickness.", "The cut breaks 17.4 Y–O (2.23 to 2.50 Å) and 5.0 V–O (1.91 Å) bonds per nm², for the two new faces together.", "The slab's two sides differ, so its energy and stress are their means, and any pair of numbers is in the order of the terminations.", "The slab is bare and stoichiometric. A learned potential (PET-OMat) chose its cut and starting positions, from which r²SCAN relaxed it, with its middle held. A reconstruction may have been missed, and no other thickness was tried.", "The remaining notes are on the crystal's structure and ground state.", "r²SCAN can give a metal moments that are too large, or that the real one lacks, and can choose the wrong order."], "caution": "Some of these results are doubtful; see the notes after them.", "values": {"mean_surface_energy_J_per_m2": 1.03, "work_function_eV": [7.59, 5.0], "mean_tensile_surface_stress_averaged_over_directions_N_per_m": -0.7, "outer_atoms_move_out_from_slab_middle_A": [{"O": -0.14}, {"O": 0.1}]}, "structure": {"cell": {"a": 9.662, "c": 9.26}, "sites": [["Y", "18f", 0.0521, 0.2626, 0.6509], ["V", "3a", 0, 0, 0], ["O", "18f", 0.0377, 0.2252, 0.4023], ["O", "18f", 0.0424, 0.1847, 0.891]], "relaxed_in": "r²SCAN", "starting_structure": "a calculated one from the Alexandria database", "slab": {"atoms": 38, "thickness_A": 12.4, "surface_cell": {"a": 6.38, "b": 6.38, "gamma": 98.5}}}, "ground_state": {"method": "r²SCAN", "program": "dft", "energy_above_hull_meV_per_atom": 99, "magnetic_order": "ferromagnetic"}, "notes_on_the_results": {"notes": ["Relaxing moves O atoms by up to 1.7 Å, so the values are of a face that has rearranged, and may no longer end as it was cut.", "The remaining notes are on the crystal's structure and ground state.", "The ground state's Fermi level lies about 0.1 eV below a gap of about 2.1 eV, with 1 hole between them for every 19 atoms. The crystal's carriers and moments are those of holes in its anions' p bands. A functional without exact exchange spreads such holes too far, and so can a hybrid on the same symmetric structure. A real crystal would probably trap them, on single anions or in bonds between two, and not be a magnetic metal."]}, "run_times": {"this_property": ["The learned potential PET-OMat, first guess at the structure, which DFT may not use (19 atoms): 9 s on 4 vCPUs (Intel Xeon).", "The learned potential PET-OMat, screening and relaxations of candidate slabs, 5 runs: from 9 s (at most 96 atoms) to 4.5 min (at most 96 atoms, 13 faces) on 16 vCPUs, summing to 13 min.", "r²SCAN relaxation in a fixed cell, 2 runs (spin-polarised, cell with vacuum, 14 steps): 6.0 min (76 atoms, 18 k-points) and 7.0 min (114 atoms, 12 k-points) on 16 vCPUs (AMD EPYC).", "r²SCAN single point, 3 runs (spin-polarised): from 1.9 min (19 atoms, 945 k-points) to 5.9 min (114 atoms, 27 k-points, cell with vacuum) on 16 vCPUs (AMD EPYC), summing to 12 min.", "r²SCAN single point (19 atoms, 990 k-points, spin-polarised): 6 s on one H100 GPU.", "r²SCAN single point (38 atoms, 81 k-points, spin-polarised, cell with vacuum): 9.5 min on 16 vCPUs (Intel Xeon).", "r²SCAN single point (19 atoms, 891 k-points, spin-polarised): 6.2 min on 4 vCPUs (Intel Xeon 6975P-C).", "r²SCAN single point with band energies, 2 runs (spin-polarised, cell with vacuum): 5.8 min (76 atoms, 45 k-points, bands at 17 k-points) and 6.9 min (114 atoms, 27 k-points, bands at 11 k-points) on 16 vCPUs (AMD EPYC).", "r²SCAN relaxation in a fixed cell (38 atoms, 36 k-points, spin-polarised, cell with vacuum, 7 steps): 3.0 min on 16 vCPUs (AMD EPYC).", "Together these used 17 vCPU-hours and 6 s of an H100.", "These runs were for 3 cuts of its faces together."]}}